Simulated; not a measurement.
{"formula": "K4P2O7", "space_group": "P6_3/mmc", "property": "phonon spectrum", "method": {"name": "harmonic phonons by finite displacements in r²SCAN", "program": "Our DFT code for the forces and phonopy 4.13 for the interpolation, with our own scripts for the force constants and sums", "known_error": "In our tests of r²SCAN, 11 of 136 crystals with a measured structure had an imaginary mode, and in 7 crystals whose lowest mode was at 20i to 73i cm⁻¹, VASP's lay within 9 cm⁻¹ of it."}, "notes": ["The force constants are from frozen waves at 4 distinct wavevectors, on a superlattice that is at least 11 Å across.", "The LO–TO splitting is from Born charges and ε∞ found by perturbation theory in our DFT code with r²SCAN.", "The optical frequencies at Γ are without the shift of the longitudinal modes.", "The zone's boundary is listed only where a wave doubles the cell.", "The dispersion's lines are in the reciprocal axes of the conventional cell, and run from Γ up to the wave that doubles the primitive cell. A point with * is interpolated, which is least sure for the lowest branches, and can make a real mode imaginary. At ζ = 0 the longitudinal modes have their shift for that direction.", "A negative frequency is an imaginary one.", "The remaining notes are on the crystal's structure and ground state.", "A real form can lie above another if it is made at high pressure or temperature. DFT can also misrank two forms, as r²SCAN puts rutile above anatase, and hcp Co above bcc.", "The gap in r²SCAN is typically 20 to 30% too narrow, by our tests."], "caution": "Some of these results are doubtful; see the notes after them.", "values": {"has_imaginary_modes": true, "most_imaginary_frequency_cm-1": -131, "most_imaginary_at": "Γ", "highest_frequency_cm-1": 1179, "optical_frequencies_at_gamma_cm-1": [-131, -131, -125, -125, -79, -78, -70, -69, 49, 49, 53, 53, 76, 76, 78, 78, 87, 91, 91, 96, 96, 98, 98, 100, 100, 113, 120, 120, 121, 125, 125, 141, 167, 172, 172, 185, 188, 188, 214, 321, 321, 322, 322, 327, 343, 392, 392, 395, 395, 517, 517, 519, 519, 523, 531, 531, 532, 532, 577, 688, 688, 951, 995, 1033, 1033, 1058, 1109, 1113, 1113, 1114, 1114, 1114, 1114, 1116, 1116], "highest_longitudinal_frequency_at_gamma_cm-1": 1179, "frequencies_at_zone_boundary_cm-1": {"M": [-129, -126, -120, -92, -39, -38, -31, -20, 70, 73, 76, 76, 78, 78, 82, 84, 87, 87, 93, 94, 96, 97, 100, 101, 101, 106, 109, 119, 120, 120, 125, 125, 132, 140, 143, 147, 175, 182, 184, 188, 199, 201, 310, 314, 316, 323, 326, 330, 390, 394, 403, 404, 517, 520, 521, 521, 531, 532, 535, 543, 545, 547, 682, 684, 944, 946, 1030, 1030, 1055, 1058, 1112, 1114, 1116, 1118, 1128, 1143, 1158, 1179], "A": [-128, -128, -128, -128, -79, -79, -69, -69, 36, 36, 36, 36, 61, 61, 61, 61, 67, 67, 88, 88, 88, 88, 97, 97, 97, 97, 99, 99, 116, 116, 121, 121, 121, 121, 159, 159, 181, 181, 181, 181, 219, 219, 322, 322, 322, 322, 336, 336, 394, 394, 394, 394, 518, 518, 518, 518, 532, 532, 532, 532, 578, 578, 688, 688, 995, 995, 1033, 1033, 1109, 1109, 1113, 1113, 1113, 1113, 1116, 1116, 1116, 1116], "L": [-127, -127, -108, -108, -34, -34, -31, -31, 74, 74, 77, 77, 77, 77, 82, 82, 89, 89, 91, 91, 96, 96, 102, 102, 104, 104, 110, 110, 119, 119, 131, 131, 136, 136, 141, 141, 182, 182, 187, 187, 196, 196, 312, 312, 320, 320, 330, 330, 392, 392, 403, 403, 518, 518, 525, 525, 531, 531, 533, 533, 549, 549, 683, 683, 945, 945, 1030, 1030, 1056, 1056, 1113, 1113, 1117, 1117, 1133, 1133, 1170, 1170]}, "dispersion_cm-1": {"(ζ, 0, 0)": {"ζ = 0": [-131, -131, -125, -123, -79, -78, -70, -69, 0, 0, 0, 49, 49, 53, 53, 76, 76, 78, 78, 87, 91, 96, 96, 98, 98, 100, 100, 109, 113, 121, 121, 125, 125, 141, 149, 167, 172, 172, 185, 188, 214, 224, 321, 321, 322, 322, 327, 343, 392, 393, 395, 395, 517, 517, 519, 519, 523, 531, 532, 532, 543, 577, 688, 688, 951, 995, 1033, 1033, 1058, 1109, 1113, 1113, 1114, 1114, 1115, 1115, 1116, 1179], "ζ = 1/4*": [-130, -125, -123, -110, -61, -61, -52, -48, 47, 52, 62, 67, 69, 73, 76, 78, 78, 83, 87, 91, 91, 94, 95, 97, 98, 98, 103, 106, 115, 120, 123, 125, 137, 139, 147, 151, 173, 183, 188, 191, 203, 209, 318, 320, 323, 323, 324, 327, 391, 395, 399, 401, 516, 518, 520, 520, 528, 530, 535, 541, 544, 561, 680, 687, 946, 968, 1030, 1032, 1056, 1070, 1112, 1114, 1115, 1117, 1121, 1132, 1148, 1179], "ζ = 1/2": [-129, -126, -120, -92, -39, -38, -31, -20, 70, 73, 76, 76, 78, 78, 82, 84, 87, 87, 93, 94, 96, 97, 100, 101, 101, 106, 109, 119, 120, 120, 125, 125, 132, 140, 143, 147, 175, 182, 184, 188, 199, 201, 310, 314, 316, 323, 326, 330, 390, 394, 403, 404, 517, 520, 521, 521, 531, 532, 535, 543, 545, 547, 682, 684, 944, 946, 1030, 1030, 1055, 1058, 1112, 1114, 1116, 1118, 1128, 1143, 1158, 1179]}, "(ζ, ζ, 0)": {"ζ = 0": [-131, -131, -125, -123, -79, -78, -70, -69, 0, 0, 0, 49, 49, 53, 53, 76, 76, 78, 78, 87, 91, 96, 96, 98, 98, 100, 100, 109, 113, 121, 121, 125, 125, 141, 149, 167, 172, 172, 185, 188, 214, 224, 321, 321, 322, 322, 327, 343, 392, 393, 395, 395, 517, 517, 519, 519, 523, 531, 532, 532, 543, 577, 688, 688, 951, 995, 1033, 1033, 1058, 1109, 1113, 1113, 1114, 1114, 1115, 1115, 1116, 1179], "ζ = 1/3*": [-127, -127, -117, -86, 28, 28, 31, 31, 71, 76, 76, 80, 81, 81, 86, 89, 90, 90, 96, 96, 99, 99, 103, 103, 107, 107, 107, 112, 112, 122, 122, 124, 127, 133, 133, 140, 185, 187, 187, 187, 187, 199, 311, 311, 320, 324, 324, 326, 394, 394, 399, 403, 514, 514, 523, 523, 530, 530, 539, 539, 550, 550, 684, 684, 943, 943, 1030, 1030, 1055, 1055, 1119, 1119, 1124, 1124, 1125, 1137, 1155, 1171], "ζ = 1/2": [-129, -126, -120, -92, -39, -38, -31, -20, 70, 73, 76, 76, 78, 78, 82, 84, 87, 87, 93, 94, 96, 97, 100, 101, 101, 106, 109, 119, 120, 120, 125, 125, 132, 140, 143, 147, 175, 182, 184, 188, 199, 201, 310, 314, 316, 323, 326, 330, 390, 394, 403, 404, 517, 520, 521, 521, 531, 532, 535, 543, 545, 547, 682, 684, 944, 946, 1030, 1030, 1055, 1058, 1112, 1114, 1116, 1118, 1128, 1143, 1158, 1179]}, "(0, 0, ζ)": {"ζ = 0": [-131, -131, -125, -125, -79, -78, -70, -69, 0, 0, 0, 49, 49, 53, 53, 76, 76, 78, 78, 87, 91, 91, 96, 96, 98, 98, 100, 113, 113, 121, 121, 121, 125, 125, 158, 167, 172, 172, 185, 188, 188, 242, 321, 321, 322, 322, 327, 343, 392, 392, 395, 395, 517, 517, 519, 519, 531, 531, 532, 532, 577, 578, 688, 688, 995, 995, 1033, 1033, 1109, 1109, 1113, 1113, 1114, 1114, 1115, 1115, 1116, 1116], "ζ = 1/4*": [-130, -130, -126, -126, -79, -78, -70, -69, 19, 19, 35, 48, 48, 53, 53, 69, 69, 84, 84, 85, 90, 90, 97, 97, 98, 98, 100, 106, 114, 119, 121, 121, 123, 123, 158, 162, 175, 175, 186, 186, 199, 236, 322, 322, 322, 322, 330, 341, 393, 393, 395, 395, 518, 518, 519, 519, 531, 531, 532, 532, 577, 578, 688, 688, 995, 995, 1033, 1033, 1109, 1109, 1113, 1113, 1114, 1114, 1115, 1115, 1116, 1116], "ζ = 1/2": [-128, -128, -128, -128, -79, -79, -69, -69, 36, 36, 36, 36, 61, 61, 61, 61, 67, 67, 88, 88, 88, 88, 97, 97, 97, 97, 99, 99, 116, 116, 121, 121, 121, 121, 159, 159, 181, 181, 181, 181, 219, 219, 322, 322, 322, 322, 336, 336, 394, 394, 394, 394, 518, 518, 518, 518, 532, 532, 532, 532, 578, 578, 688, 688, 995, 995, 1033, 1033, 1109, 1109, 1113, 1113, 1113, 1113, 1116, 1116, 1116, 1116]}}, "density_of_states": {"bin_width_cm-1": 100, "percent_of_modes": [21, 22, 1, 11, 2, 13, 3, 0, 0, 3, 5, 10], "percent_imaginary": 9.5}, "mean_frequency_cm-1": null, "zero_point_energy_meV_per_atom": null, "vibrational_entropy_J_per_K_mol_atoms": null, "isochoric_heat_capacity_J_per_K_mol_atoms": null}, "structure": {"cell": {"a": 5.917, "c": 14.882}, "sites": [["K", "2a", 0, 0, 0], ["K", "2b", 0, 0, 0.25], ["K", "4f", "1/3", "2/3", 0.5794], ["P", "4f", "1/3", "2/3", 0.1421], ["O", "2c", "1/3", "2/3", 0.25], ["O", "12k", 0.1909, 0.3818, 0.1136]], "relaxed_in": "r²SCAN", "starting_structure": "a measured one from the Crystallography Open Database"}, "ground_state": {"method": "r²SCAN", "program": "our DFT code", "energy_above_hull_meV_per_atom": 23, "magnetic_order": "none"}, "notes_on_the_results": {"notes": ["There are imaginary modes at 4 of the 4 wavevectors that were calculated. The lowest calculated mode is 131i cm⁻¹ at Γ. It has 94% of its kinetic energy on O. O moves furthest. So the crystal would distort at 0 K, unless zero-point motion prevents it. Heat can make such a structure stable, which harmonic phonons can't show.", "The sums over the modes don't count as values, since they need every mode to be real. With every imaginary mode, which is 9.5% of all, taken as a real one of the same size, the sums over the zone give a mean frequency of 383 cm⁻¹, a zero-point energy of 71.2 meV per atom, and at 298 K an entropy of 26.8 and a heat capacity of 18.5 J/(K·mol of atoms). The lowest gap in the spectrum runs from 242 to 309 cm⁻¹.", "The remaining notes are on the crystal's structure and ground state.", "The crystal lies 23 meV per atom above another structure of this formula, one built by analogy with a form of K₃LiP₂O₇, in space group C2."]}, "run_times": {"this_property": ["Our DFT code, r²SCAN single point (26 atoms, 32 k-points): 19 s on 4 vCPUs (AMD EPYC).", "Our DFT code, r²SCAN single point, 45 runs: from 9 s (26 atoms, 32 k-points) to 22 s (52 atoms, 16 k-points) on 16 vCPUs (AMD EPYC), summing to 12 min.", "Our DFT code, r²SCAN DFPT permittivity and Born charges with their ground state (26 atoms, 32 k-points, further k-points of its own for the field's response): 18 s on 16 vCPUs (AMD EPYC).", "phonopy, phonon spectrum and thermal properties from given force constants (26 atoms): 6 s on 4 vCPUs (AMD EPYC).", "phonopy, phonon density of states from given force constants (26 atoms): 3 s on 4 vCPUs (AMD EPYC).", "phonopy, phonon dispersion from given force constants (26 atoms): 2 s on 4 vCPUs (AMD EPYC).", "Together these used 3.3 vCPU-hours."]}}